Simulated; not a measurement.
{"formula": "Rb4AtBr3", "space_group": "Cmmm", "property": "relaxed structure and formation energy", "method": {"name": "r²SCAN+rVV10", "program": "our DFT code", "known_error": "On compounds with a large volume per atom in our tests, it missed measured formation enthalpies by 0.06 eV per atom and volumes by 1.7% on average."}, "notes": ["A learned potential took the relaxation's first steps, and DFT finished it. No distortion of lower symmetry was looked for, except any that an order of spins or orbitals brings, so the crystal may be unstable against one.", "The values with spin–orbit coupling rest on a further run, with no atom moved. All the others leave it out. In our tests on six compounds, our DFT code and VASP differed by 0.01 eV per atom on average in the coupling's effect on the formation energy.", "The hull is built from a list of measured and predicted phases of these elements, in the same method. Most of those were relaxed by a learned potential and then loosely by DFT, which in a few left the potential's cell as it was.", "A label such as Rb1 counts that element's sites, in the structure's order.", "The formation energy is relative to bcc Rb, solid At₂ (a calculated form, as the solid has never been made) and solid Br₂.", "Our list of phases has no other structure of this formula, so none was compared.", "Nearly all the compounds of At from which the hull is built are copies of like elements' compounds, so a missing competing phase is likelier than usual.", "Spin–orbit coupling, left out unless a result names it, is strong in At. In our r²SCAN tests it raised four astatides' formation energies by 0.2 eV per At atom, lowered KAtF₄'s by as much, and narrowed the astatides' gaps by up to 0.9 eV.", "Astatine has no stable isotope, so this crystal is radioactive.", "The gap in r²SCAN+rVV10 is typically 20 to 30% too narrow, by our tests.", "With spin–orbit coupling a gap in r²SCAN+rVV10 is usually too narrow, so it needn't be nearer the real one than the gap without."], "structure": {"cell": {"a": 9.919, "b": 14.025, "c": 4.956}, "sites": [["Rb", "4g", 0.2336, 0, 0], ["Rb", "4j", 0, 0.2422, 0.5], ["At", "2c", 0.5, 0, 0.5], ["Br", "2d", 0, 0, 0.5], ["Br", "4e", 0.25, 0.25, 0]], "relaxed_in": "r²SCAN+rVV10", "before_relaxation": {"source": "a guess, made by putting other elements into another crystal's structure, with its cell estimated from like compounds, by learned potentials and a fit to DFT's volumes", "space_group": "Cmmm", "cell": {"a": 10.082, "b": 14.177, "c": 4.981}, "sites": [["Rb", "4g", 0.2293, 0, 0], ["Rb", "4j", 0, 0.2402, 0.5], ["At", "2c", 0.5, 0, 0.5], ["Br", "2d", 0, 0, 0.5], ["Br", "4e", 0.25, 0.25, 0]]}}, "values": {"formation_energy_eV_per_atom": -1.851, "energy_above_hull_meV_per_atom": 17, "band_gap_eV": 3.92, "gap_is_direct": true, "least_direct_gap_eV": 3.92, "density_g_per_cm3": 3.81, "volume_Å3_per_atom": 43.09, "magnetic_order": "none", "formation_energy_with_spin_orbit_eV_per_atom": -1.82, "band_gap_with_spin_orbit_eV": 3.27, "least_direct_gap_with_spin_orbit_eV": 3.27, "dimensions_of_bonding": 3, "is_polar": false, "nearest_neighbours_Å": {"Rb–Br": 3.39, "Rb–At": 3.62}, "neighbours": {"Rb1": "4 Br (2 at 3.39 and 2 at 3.51 Å) and 2 At at 3.62 Å [RbBr₄At₂ octahedron, angles 86 to 94°]", "Rb2": "5 Br (1 at 3.40 and 4 at 3.51 Å) and 1 At at 3.62 Å [RbBr₅At octahedron]", "At": "6 Rb at 3.62 Å", "Br1": "6 Rb (4 at 3.39 and 2 at 3.40 Å)", "Br2": "6 Rb at 3.51 Å"}, "lowest_mixture_of_other_formulas": [{"formula": "RbBr", "space_group": "Pm-3m", "share_of_atoms": 0.75, "formation_energy_eV_per_atom": -1.985, "structure_is_from": "the Materials Project"}, {"formula": "RbAt", "space_group": "Pm-3m", "share_of_atoms": 0.25, "formation_energy_eV_per_atom": -1.516, "structure_is_by_analogy": true}], "energy_above_that_mixture_meV_per_atom": 17}, "notes_on_the_results": {"notes": ["The RbBr in the mixture lies 3 meV per atom below its usual form, which is in space group Fm-3m (COD 9009737).", "The relaxed crystal is itself among the listed phases, one built by analogy with a form of Rb₄IBr₃.", "No moments survive from a start with parallel spins.", "The band gap is direct, at Γ."]}, "run_times": {"relaxation_and_ground_state": ["The learned potential PET-MAD, first guess at the structure, which DFT may not use (8 atoms): 18 s on 4 vCPUs (AMD EPYC).", "Our DFT code, r²SCAN+rVV10 single point, 2 runs (8 atoms): 10 s (16 k-points) and 44 s (32 k-points, spin-polarised) on 4 vCPUs (Intel Xeon).", "Our DFT code, r²SCAN+rVV10 relaxation (8 atoms, 32 k-points, 12 steps): 2.5 min on 4 vCPUs (Intel Xeon).", "Our DFT code, r²SCAN+rVV10 relaxation (8 atoms, 120 k-points, 2 steps): 11 s on 16 vCPUs (AMD EPYC).", "Our DFT code, r²SCAN+rVV10 single point with band energies, 2 runs (8 atoms, 32 k-points): 24 s (bands at 4 k-points) and 40 s (bands at 45 k-points) on 4 vCPUs (Intel Xeon).", "Our DFT code, r²SCAN+rVV10+SOC single point with band energies, 2 runs (8 atoms, 16 k-points): 16 s (bands at 9 k-points) and 2.0 min (with a search for the band edges over many further k-points) on 16 vCPUs.", "Together these used 58 vCPU-minutes."]}}